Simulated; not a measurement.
{"formula": "Na3Zn4F12", "space_group": "Im-3", "property": "electric field gradients and quadrupole couplings", "method": {"name": "r²SCAN", "program": "dft", "known_error": "In our tests on 74 crystals, none a known magnet or with a U, 83 quadrupole couplings lay typically 10% from the measured ones, but small ones can be far off, and in four salts with nearly degenerate d orbitals Fe's Mössbauer splittings were mostly 1.6 to 3 times too large."}, "notes": ["The gradients are for atoms at rest. Vzz is the tensor's principal value of largest size. A coupling is the size of eQVzz/h, for the isotope's tabulated quadrupole moment Q (Stone, IAEA, INDC(NDS)-0833, 2021).", "The gradients are those of the magnetic state, whose order, uneven filling of the orbitals or slight distortion can give a site a gradient or an asymmetry that the structure's symmetry forbids. Where it makes a site's atoms differ, the largest is given. An NQR line leaves out the hyperfine field of that order, which would split it.", "The remaining notes are on the crystal's structure and ground state.", "Without a U, r²SCAN can turn an insulating oxide or halide with moments into a metal.", "r²SCAN can give a metal moments that are too large, or that the real one lacks, and can choose the wrong order."], "caution": "Some of these results are doubtful; see the notes after them.", "values": {"sites": {"Na": {"Vzz_1e21_V_per_m2": 1.68, "asymmetry": 0.3, "Vzz_axis": "along ⟨100⟩", "isotope": "23Na", "quadrupole_coupling_size_MHz": 4.22, "highest_NQR_line_MHz": 2.14}, "Zn": {"Vzz_1e21_V_per_m2": 0.75, "asymmetry": 0.0, "isotope": "67Zn", "quadrupole_coupling_size_MHz": 2.23, "highest_NQR_line_MHz": 0.668}, "F": {"Vzz_1e21_V_per_m2": 12.0, "asymmetry": 0.15}}}, "structure": {"cell": {"a": 7.739}, "sites": [["Na", "6b", 0, 0.5, 0.5], ["Zn", "8c", 0.25, 0.25, 0.25], ["F", "24g", 0, 0.2139, 0.2962]], "relaxed_in": "r²SCAN", "starting_structure": "a calculated one from the Alexandria database"}, "ground_state": {"method": "r²SCAN", "program": "dft", "energy_above_hull_meV_per_atom": 1, "magnetic_order": "ferromagnetic", "kind_of_order_is_decided_in_this_method": false}, "notes_on_the_results": {"notes": ["At Zn and F, a coarser mesh of k-points may change the gradient by up to a quarter, or by 0.04 × 10²¹ V/m² where it is small.", "The remaining notes are on the crystal's structure and ground state.", "The magnetic order is undecided, since the lowest states are too close to rank with confidence."]}, "run_times": {"this_property": ["r²SCAN single point with electric field gradients, 2 runs (19 atoms, spin-polarised): 22 s (8×8×8 k-mesh) and 43 s (864 k-points) on 16 vCPUs (Intel Xeon)."]}}